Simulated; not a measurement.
{"material": "Pm-3m CoAl(110) on P6₃/mmc Nb₂GaC(0001)", "family": "joints between two conductors", "design": {"substrate": "Nb2GaC", "film": "CoAl", "fit": 1}, "method": "One abrupt interface between two stoichiometric slabs in vacuum, at 0 K, with the film strained to the substrate. Indices are on the axes of each space group's standard setting. Each crystal was relaxed beforehand in r²SCAN+rVV10 in VASP. The learned potential PET-MAD ranked its faces and endings, and with D3 chose the arrangement, and but for magnetic metals and some other magnets set the film's thinning and inner displacements and each slab's far face, which DFT holds as they are. r²SCAN+rVV10 in our DFT code (PAW, 480 eV, dipole correction) relaxed up to 6 Å on each side of the interface, and the same atoms of each slab alone, for up to three pairs of endings. The values are those of the pair with the highest work of separation less the cost of its two cuts, which is the potential's less what the bare slabs gain in DFT.", "check_against_measurements": {"summary": "The works were compared with published values for 30 pairs. The 6 pairs of solid elements, whose values rest on estimated surface energies, were 0.27 J/m² off (root mean square), but the 24 of a metal on a carbide, nitride or boride, mostly measured as liquid drops and then raised by 28% (the median by which the solid metals' calculated surface energies exceed their liquids' measured surface tensions), were 1.3 J/m² too high on average, and their differences hardly beat predicting none (1.15 against 1.26 J/m²). The work functions of 41 faces, nearly all of elements, were 0.31 eV off, and 0.11 eV too low on average. Works between other compounds, and the distance, are unchecked. About a fifth of the library was added after this comparison: most of its magnets, ordered alloys and semimetals, every crystal of over 24 atoms, and those with Pr, Nd or a noble gas.", "properties": {"work of separation": {"bar": "missed, with an error in a change of 1.18 J/m², against a bar of 0.45 and 1.44 for predicting no change", "least_change_taken_as_resolved": "1.45 J/m²"}, "contact potential": {"bar": "missed, with an error in a change of 0.41 eV, against a bar of 0.30 and 0.82 for predicting no change", "least_change_taken_as_resolved": "0.45 eV"}}}, "warnings": ["Nothing tests how far the two crystals would react in time, or whether this interface could be grown. Other faces, endings or oxygen contents can give very different values."], "substrate": {"formula": "Nb2GaC", "space_group": "P6_3/mmc", "lattice_lengths_A": [3.126, 3.126, 13.54], "face": "(0001)", "cells_in_the_ending": 1, "outer_planes_before_relaxing": "Nb, C at 1.2 Å, Nb at 2.5 Å", "on_the_relaxed_bare_face": "each element's outermost atom lies at a depth of 0.0 Å for Nb, 1.1 Å for C and 4.6 Å for Ga", "bare_work_function_eV": 4.76}, "film": {"formula": "CoAl", "space_group": "Pm-3m", "lattice_lengths_A": [2.817, 2.817, 2.817], "face": "(110)", "cells_in_the_ending": 1, "outer_planes_before_relaxing": "CoAl, CoAl at 2.0 Å", "on_the_relaxed_bare_face": "each element's outermost atom lies at a depth of 0.0 Å for Al and 0.2 Å for Co", "note": "The lattice lengths are the unstrained crystal's, and the bare levels the strained film's.", "bare_work_function_eV": 5.01}, "fit": "4 cells of CoAl(110) on 5 of Nb₂GaC(0001), with [001] along [1-100], in 42.3 Å² and 88 atoms; the film is strained by −1.9% and −3.9% in the plane and +1.3% along its normal", "values": {"work_of_separation_J_per_m2": 4.77, "shortest_distance_across_A": 2.38, "contact_potential_eV": 0.24}, "standard_errors": {}, "definitions": {"work_of_separation_J_per_m2": "The energy to part the interface into two relaxed slabs, with the film still strained.", "shortest_distance_across_A": "The shortest distance between an atom of the substrate and one of the film.", "contact_potential_eV": "The film's work function less the substrate's, on the bare faces that join."}, "search": ["the learned potential PET-MAD, with D3's dispersion, relaxed 32 placings of 2 pairs of endings, and has a work of separation of 5.22 J/m² for this one", "Nb₂GaC ends, before relaxing and in one cell of its face, in Nb, C at 1.2 Å, Nb at 2.5 Å", "CoAl ends, before relaxing and in one cell of its face, in CoAl, CoAl at 2.0 Å"], "other_endings": [], "bonding": "shortest distance across 2.38 Å (Co–Nb, the film's atom first); contacts within 1.17 times their covalent radii and 0.7 Å of both atoms' shortest: Co–Nb 11.8 per nm² at 2.38–2.81 Å, Al–Nb 18.9 per nm² at 2.79–2.95 Å", "structure": {"cell_A": [[0.0, 5.415, 0.0], [-7.815, -2.707, 0.0], [0.0, 0.0, 38.4]], "symbols": "Ga Nb C Nb Ga Nb C Nb Ga Nb C Nb Ga Nb C Nb Ga Nb C Nb Ga Nb C Nb Ga Nb C Nb Ga Nb C Nb Ga Nb C Nb Ga Nb C Nb Co Al Co Al Co Al Co Al Co Al Co Al Co Al Co Al Co Al Co Al Co Al Co Al Co Al Co Al Co Al Co Al Co Al Co Al Co Al Co Al Co Al Co Al Co Al Co Al", "substrate_atoms": 40, "positions_from_the_learned_potential_A": [[-6.25, 1.8, 7.29], [-4.69, 0.9, 9.39], [-6.26, -0.0, 10.62], [-6.25, 1.8, 11.84], [-4.69, 0.9, 14.0], [-6.26, 1.8, 16.16], [-6.27, -0.0, 17.4], [-4.69, 0.9, 18.56], [-3.12, 1.8, 7.29], [-1.57, 0.9, 9.39], [-3.13, -0.0, 10.62], [-3.13, 1.8, 11.84], [-1.56, 0.9, 14.0], [-3.13, 1.82, 16.17], [-3.13, -0.02, 17.4], [-1.57, 0.9, 18.56], [-4.69, -0.91, 7.29], [-3.13, 3.61, 9.39], [-4.69, 2.71, 10.62], [-4.69, -0.9, 11.84], [-3.13, 3.61, 14.0], [-4.68, -0.91, 16.17], [-4.67, 2.72, 17.4], [-3.13, 3.61, 18.74], [-7.81, -0.91, 7.29], [-6.25, -1.81, 9.39], [-0.0, -0.0, 10.62], [-0.0, 1.8, 11.84], [-6.25, -1.8, 14.0], [-7.81, -0.9, 16.16], [-7.8, 2.71, 17.4], [-6.24, -1.8, 18.61], [-1.56, 4.51, 7.29], [-0.0, 3.61, 9.39], [-1.57, 2.71, 10.62], [-1.57, 4.51, 11.84], [-0.0, 3.61, 14.0], [-1.58, 4.51, 16.17], [-1.58, 2.72, 17.4], [-0.02, 3.62, 18.61], [-5.09, 0.91, 30.91], [-7.05, -0.44, 31.11], [-7.05, 0.91, 28.96], [-5.09, -0.44, 28.99], [-5.09, 0.91, 26.97], [-7.05, -0.44, 26.99], [-7.05, 0.91, 24.97], [-5.1, -0.44, 24.97], [-5.1, 0.91, 22.98], [-7.05, -0.44, 22.93], [-6.99, 0.91, 20.91], [-5.07, -0.48, 20.92], [-1.19, 0.91, 30.91], [-3.14, -0.44, 31.11], [-3.14, 0.91, 28.96], [-1.19, 4.97, 28.99], [-1.18, 0.91, 26.97], [-3.14, -0.44, 26.99], [-3.14, 0.91, 24.99], [-1.18, 4.97, 24.97], [-1.18, 0.91, 22.98], [-3.14, -0.41, 22.98], [-3.14, 0.92, 20.86], [-1.2, 4.93, 20.91], [-5.09, 3.62, 30.91], [-7.05, 2.27, 31.11], [-7.05, -1.8, 28.96], [-5.09, 2.26, 28.99], [-5.09, 3.62, 26.97], [-7.05, 2.26, 26.99], [-7.05, -1.8, 24.97], [-5.1, 2.26, 24.97], [-5.1, 3.62, 22.99], [-7.05, 2.27, 22.93], [-7.1, -1.79, 20.9], [-5.08, 2.29, 20.93], [-1.19, 3.62, 30.91], [-3.14, 2.27, 31.11], [-3.14, 3.62, 28.96], [-1.19, 2.26, 28.99], [-1.18, 3.62, 26.97], [-3.14, 2.26, 26.99], [-3.14, 3.62, 24.98], [-1.18, 2.26, 24.97], [-1.18, 3.62, 22.99], [-3.14, 2.23, 22.99], [-3.14, 3.61, 21.14], [-1.2, 2.3, 20.93]], "relaxed_positions_A": [[-6.25, 1.8, 7.29], [-4.69, 0.9, 9.39], [-6.26, -0.0, 10.62], [-6.25, 1.8, 11.84], [-4.69, 0.9, 14.0], [-6.27, 1.81, 16.17], [-6.27, 0.01, 17.4], [-4.69, 0.89, 18.57], [-3.12, 1.8, 7.29], [-1.57, 0.9, 9.39], [-3.13, -0.0, 10.62], [-3.13, 1.8, 11.84], [-1.56, 0.9, 14.0], [-3.13, 1.83, 16.19], [-3.13, 0.0, 17.4], [-1.56, 0.89, 18.57], [-4.69, -0.91, 7.29], [-3.13, 3.61, 9.39], [-4.69, 2.71, 10.62], [-4.69, -0.9, 11.84], [-3.13, 3.61, 14.0], [-4.68, -0.9, 16.17], [-4.68, 2.72, 17.41], [-3.12, 3.64, 18.73], [-7.81, -0.91, 7.29], [-6.25, -1.81, 9.39], [-0.0, -0.0, 10.62], [-0.0, 1.8, 11.84], [-6.25, -1.8, 14.0], [-7.8, -0.89, 16.17], [-7.79, 2.71, 17.4], [-6.24, -1.79, 18.64], [-1.56, 4.51, 7.29], [-0.0, 3.61, 9.39], [-1.57, 2.71, 10.62], [-1.57, 4.51, 11.84], [0.0, 3.61, 14.0], [-1.57, 4.51, 16.17], [-1.57, 2.72, 17.4], [-0.02, 3.63, 18.64], [-5.1, 0.89, 30.99], [-7.05, -0.47, 31.19], [-7.05, 0.89, 29.04], [-5.09, -0.47, 29.07], [-5.09, 0.89, 27.05], [-7.05, -0.47, 27.07], [-7.05, 0.89, 25.03], [-5.1, -0.47, 25.04], [-5.09, 0.88, 23.02], [-7.05, -0.47, 22.98], [-7.0, 0.88, 20.94], [-5.07, -0.5, 20.96], [-1.19, 0.89, 30.99], [-3.14, -0.47, 31.19], [-3.14, 0.89, 29.04], [-1.19, 4.95, 29.07], [-1.19, 0.89, 27.05], [-3.14, -0.47, 27.07], [-3.14, 0.88, 25.04], [-1.18, 4.95, 25.04], [-1.19, 0.88, 23.02], [-3.14, -0.45, 23.01], [-3.14, 0.9, 20.89], [-1.21, 4.92, 20.96], [-5.1, 3.59, 30.99], [-7.05, 2.24, 31.19], [-7.05, -1.82, 29.04], [-5.09, 2.24, 29.07], [-5.09, 3.59, 27.05], [-7.05, 2.24, 27.07], [-7.05, -1.82, 25.03], [-5.1, 2.24, 25.04], [-5.1, 3.59, 23.03], [-7.05, 2.24, 22.98], [-7.09, -1.83, 20.94], [-5.09, 2.26, 20.99], [-1.19, 3.59, 30.99], [-3.14, 2.24, 31.19], [-3.14, 3.59, 29.04], [-1.19, 2.24, 29.07], [-1.19, 3.59, 27.05], [-3.14, 2.24, 27.07], [-3.14, 3.59, 25.03], [-1.18, 2.24, 25.04], [-1.18, 3.59, 23.03], [-3.14, 2.21, 23.02], [-3.14, 3.57, 21.12], [-1.19, 2.26, 20.98]], "largest_force_eV_per_A": 0.013}, "run_times": ["structure search with the learned potential PET-MAD and D3 (88 atoms): 150 s on 16 vCPUs (AMD EPYC).", "r²SCAN+rVV10 relaxation of a slab in our DFT code, 3 runs (40 to 88 atoms): 63 to 162 s each on 16 vCPUs (AMD EPYC, Intel Xeon).", "r²SCAN+rVV10 single point of a slab in our DFT code, 3 runs (40 to 88 atoms): 38 to 187 s each on 16 vCPUs (AMD EPYC)."]}